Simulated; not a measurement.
{"formula": "AgCl", "space_group": "Fm-3m", "property": "the electronic and static permittivities, Born charges and optical vibrations at Γ", "method": {"name": "the dielectric response, starting from the crystal as relaxed in r²SCANh", "program": "our DFT code", "run_in": "r²SCANh", "as_run": ["Our DFT code calculated the response to a field and the vibrations at Γ by perturbation theory in r²SCANh, for the relaxed crystal."], "by_quantity": ["birefringence: r²SCANh, of the electrons alone, at long wavelengths; in size", "refractive index: r²SCANh, of the electrons alone, at long wavelengths"], "in_general": "Perturbation theory gives the electronic permittivity and, except in most magnets, the Born charges. Where it can't take the ground state's functional, another stands in. Harmonic vibrations give the ions' part. Against measurements, r²SCAN's electronic permittivity was typically 5% off (HSE06's 2%), at worst 31% high or 66% low, and the top frequency 3%. Across 120 crystals, r²SCAN's static permittivity was typically 4% off below 20, and 21% above. Our DFT code gives the electrons' response and force constants. A repeat uses VASP. Our own scripts take slopes where runs give only forces or Berry phases, impose symmetry and sum rules, find the modes, and apply Gonze and Lee's formulas."}, "notes": ["Our DFT code calculated the response to a field and the vibrations at Γ by perturbation theory in r²SCANh, for the relaxed crystal."], "values": {"electronic_permittivity": 4.22, "static_permittivity": 10.9, "refractive_index": 2.055, "birefringence": 0, "lowest_optical_vibration_at_Γ_in_cm⁻¹": 114, "highest_vibration_at_Γ_without_the_longitudinal_shift_in_cm⁻¹": 114, "highest_vibration_at_Γ_with_the_longitudinal_shift_in_cm⁻¹": 182}, "structure": {"cell": {"a": 5.552}, "sites": [["Ag", "4a", 0, 0, 0], ["Cl", "4b", 0.5, 0.5, 0.5]], "relaxed_in": "r²SCANh", "starting_structure": "a measured one from the Crystallography Open Database"}, "notes_on_the_results": {"notes": ["Electronic permittivity ε∞, with the ions held: 4.22. Well below the gap and above the vibrations, the mean gives a refractive index of 2.055.", "Born charges in e, as means over directions: Ag +1.41, Cl −1.41.", "Static permittivity, with the ions free and the cell held: 10.9. The ions' part comes from the vibration at 114 cm⁻¹, whose kinetic energy is 75% Cl and 25% Ag.", "Optical vibrations at Γ, without the longitudinal shift, in cm⁻¹: 114* (×3). Those marked * are infrared-active. With the field that a long polar wave brings, the highest frequency in any direction is 182 cm⁻¹."]}, "run_times": {"this_calculation": ["Our DFT code, r²SCANh DFPT Γ-point phonons with their ground state (2 atoms, 6×6×6 k-mesh): 68 s on 16 vCPUs (Intel Xeon).", "Our DFT code, r²SCANh single point (2 atoms, 4×4×4 k-mesh): 3 s on 16 vCPUs (Intel Xeon).", "Our DFT code, r²SCANh DFPT permittivity and Born charges with their ground state, 2 runs (2 atoms): 5 s (4×4×4 k-mesh) and 15 s (6×6×6 k-mesh) on 16 vCPUs (Intel Xeon).", "Together these used 24 vCPU-minutes."]}}